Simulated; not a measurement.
{"formula": "Ta4GaC2P", "space_group": "P-6m2", "property": "optical response and colour of a metal", "method": {"name": "r²SCAN", "program": "dft", "known_error": "In our tests on 21 metals, its reflectance near 633 nm missed the measured one by 4 percentage points in the median, but by 19 to 28 in copper, TiN and AuAl₂, and in an earlier test by 38 in VN."}, "notes": ["The spectrum is that of independent particles, without local fields or spin–orbit coupling. The free electrons' damping isn't calculated, but taken as 0.1 eV. The transitions between bands are smeared by 0.1 eV, and their lifetimes, which would smooth peaks and dips, are left out.", "A reflectance is a flat surface's at normal incidence, and the colour is that of its mirror reflection in daylight. They and ε are means over polarisations. The film is free-standing and has that mean ε, and the sunlight is AM1.5G. The sphere is far smaller than the wavelength, and a value for a range is a mean over photon energy. The dip is the lowest clear local minimum from 390 to 750 nm, and its place is only rough.", "The lowest plasmon is taken as the first energy at which ε₁ rises through zero with an ε₂ under 2, or under 5 if that zero is sharp. The strongest peak of energy loss can lie far higher. Over 8 eV ε₁ often grazes zero, so the plasmon can be many eV wide, and another zero could have counted. Its energy hasn't been tested against measurement."], "values": {"unscreened_plasma_energy_of_free_electrons_eV": 4.72, "least_unscreened_plasma_energy_over_polarisations_eV": 2.79, "polarisation_of_plasmon_and_onset": "across c", "lowest_plasmon_eV": 21.79, "interband_onset_eV": null, "reflectance_percent": {"450 nm": 48, "550 nm": 45, "633 nm": 49, "650 nm": 49}, "permittivity_at_633_nm": {"ε1": 3.4, "ε2": 19}, "dip_in_reflectance": {"wavelength_nm": 540, "reflectance_percent": 45}, "interband_ε2": {"0.5 eV": 57, "0.75 eV": 50, "1 eV": 30, "1.25 eV": 23, "1.5 eV": 25, "2 eV": 18, "3 eV": 18, "5 eV": 11}, "colour_CIELAB": {"L*": 74, "a*": 3, "b*": -2, "C*": 4}, "sunlight_absorbed_by_an_opaque_piece_percent": 44, "daylight_through_a_10_nm_film_percent": 26, "width_of_hyperbolic_range_eV": 0.0, "absorption_of_a_small_sphere_in_water_um2_per_um3": {"400 to 700 nm": 12, "700 to 1350 nm": 5.9}, "mean_interband_ε2_from_800_to_2500_nm": 36}, "structure": {"cell": {"a": 3.222, "c": 12.337}, "sites": [["Ta", "2g", 0, 0, 0.3594], ["Ta", "2h", "1/3", "2/3", 0.1695], ["Ga", "1a", 0, 0, 0], ["C", "2i", "2/3", "1/3", 0.2614], ["P", "1d", "1/3", "2/3", 0.5]], "relaxed_in": "r²SCAN", "starting_structure": "a calculated one from the Open Quantum Materials Database"}, "ground_state": {"method": "r²SCAN", "program": "dft", "energy_above_hull_meV_per_atom": 37, "magnetic_order": "none"}, "notes_on_the_results": {"notes": ["The free electrons' plasma energy is 4.72 eV (5.4 across c and 2.8 along c). The plasmon is given for light polarised across c, where the crystal conducts best. That polarisation's ε₁ first rises through zero at 1.77 eV, but with an ε₂ of 15 that is too damped to count as a plasmon. The lowest zero that is sharp, or has little loss, is the plasmon at 21.79 eV.", "Up to 8 eV, the mean ε₂ of the transitions between bands has a local peak of 56 at 0.6 eV. For light polarised across c, the ε₂ of the transitions between bands is already over 1 at 0.3 eV, the lowest energy that is looked at, so no onset is given. A clear window, in which it stays under 1 just above the plasmon, is looked for only where the plasmon lies under 5 eV.", "At 633 nm, by axis, ε is 3.0 + 15i across c and 4.3 + 27i along c. Depending on the polarisation, it reflects 46% across c and 56% along c, a contrast of 10 points.", "The absorption of a small sphere of it in water has no strong, clear peak between 0.5 and 5 eV, but rises to 45 μm² per μm³ by 5 eV. The sphere's plasmon needs ε₁ near −3.5 and a small ε₂.", "From 5.77 eV to 6.88 eV, ε₁ is negative for one polarisation and positive for another, and that is the widest of several such stretches. But to count as hyperbolic it has to be larger in size than ε₂ in both, and no such range is 0.05 eV wide. Within that stretch it comes nearest at 6.72 eV, where ε is −1.2 + 7.8i across c and 1.6 + 11i along c."]}, "run_times": {"this_property": ["r²SCAN single point with independent-particle optics (8 atoms, 784 k-points, 96 bands, k·p interpolation between the k-points): 73 s on 4 vCPUs (AMD EPYC)."]}}